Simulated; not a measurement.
{"formula": "In2S3", "space_group": "Pbam", "property": "Bader charges", "method": {"name": "r²SCAN+rVV10, with Bader's analysis of the density", "program": "our DFT code", "known_error": "In our tests on over 100 crystals, our DFT code's and VASP's mean charges of an element differed by 0.01 e in the median, and by about 0.3 e at most, in perchlorates, where our DFT code's match a calculation with all the electrons."}, "notes": ["Sites are numbered by element in the order of the structure's list, and are given only where an element's atoms differ by 0.05 e or more.", "A Bader charge is not an oxidation state: in a salt it's usually smaller, and in an alloy it also counts how the atoms share the space.", "Our own script averages the atoms' charges, and gives any maximum of the density on a bond between two like atoms of a non-metal or metalloid to those atoms.", "The remaining notes are on the crystal's structure and ground state.", "The gap in r²SCAN+rVV10 is typically 20 to 30% too narrow, by our tests."], "structure": {"cell": {"a": 9.534, "b": 13.2, "c": 3.796}, "sites": [["In", "4g", 0.2414, 0.2411, 0], ["In", "4h", 0.2211, 0.9633, 0.5], ["S", "4g", 0.0726, 0.8804, 0], ["S", "4g", 0.1661, 0.5695, 0], ["S", "4h", 0.1061, 0.3119, 0.5]], "relaxed_in": "r²SCAN+rVV10", "starting_structure": "a calculated one from the Open Quantum Materials Database"}, "values": {"mean_charges_e": {"In": 1.36, "S": -0.91}, "charges_of_unlike_sites_e": {"In1": 1.33, "In2": 1.39, "S1": -0.95, "S2": -0.87, "S3": -0.89}, "mean_basin_volumes_Å3": {"In": 17.6, "S": 28.1}}, "ground_state": {"method": "r²SCAN+rVV10", "program": "our DFT code", "energy_above_hull_meV_per_atom": 73, "magnetic_order": "none"}, "notes_on_the_results": {"notes": ["The remaining notes are on the crystal's structure and ground state.", "The crystal's relaxation began in space group P2_1/c with 20 atoms in the primitive cell, and ended within 0.03 Å of the higher symmetry of space group Pbam.", "The crystal lies 73 meV per atom above another structure of this formula, a measured one (COD 4000813) in space group I4_1/amd."]}, "run_times": {"this_property": ["Our DFT code, r²SCAN+rVV10 single point with Bader charges (20 atoms, 84 k-points): 14 s on 16 vCPUs (AMD EPYC)."]}}